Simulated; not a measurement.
{"formula": "Hf2Ti3Ni2", "space_group": "C2/m", "property": "magnetic moments under pressure", "method": {"name": "r²SCAN, from cells of slightly less and more volume with the shape and atoms relaxed, at 0 K", "program": "dft", "known_error": "In our tests of r²SCAN on three strongly magnetic metals, the net moment's fall with pressure was within 12% of the measured one in two of them, but three times too small in YFe₂, and in 29 crystals whose d ln m/d ln V was 1 or more, another meta-GGA found no magnetic order in half, and typically differed by a factor of two in the rest."}, "notes": ["The values leave out spin–orbit coupling.", "The remaining notes are on the crystal's structure and ground state.", "r²SCAN can give a metal moments that are too large, or that the real one lacks, and can choose the wrong order."], "values": {"log_moment_slope_with_log_volume": 1.68, "hydrostatic_bulk_modulus_GPa": 134}, "structure": {"cell": {"a": 10.03, "b": 4.121, "c": 6.402, "beta": 117.88}, "sites": [["Hf", "4i", 0.3615, 0, 0.2119], ["Ti", "2a", 0, 0, 0], ["Ti", "4i", 0.1301, 0, 0.4576], ["Ni", "4i", 0.363, 0, 0.7983]], "relaxed_in": "r²SCAN", "starting_structure": "a calculated one from the Alexandria database"}, "ground_state": {"method": "r²SCAN", "program": "dft", "energy_above_hull_meV_per_atom": 70, "magnetic_order": "antiferromagnetic"}, "notes_on_the_results": {"notes": ["With 2% less and more volume (steps of 0.02 in ln V), and the shape and atoms relaxed, in the same magnetic order, the pressure changes by +2.80 and −2.58 GPa, which is a bulk modulus of 134 GPa. Each 1% of volume changes a by 0.25%, b by 0.35% and c by 0.44%, and the angles too.", "The integral of the spin density's size, which is 0.18 μB per atom, changes by −3.14% when squeezed and by +3.58% when stretched, so d ln m/d ln V is 1.68."]}, "run_times": {"this_property": ["r²SCAN relaxation in a fixed cell, 11 runs (14 atoms, 420 k-points, spin-polarised): from 2.5 min (1 step) to 7.3 min (5 steps) on 16 vCPUs (Intel Xeon), summing to 51 min."]}}